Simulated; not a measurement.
{"formula": "GaSe", "space_group": "C2/m", "property": "phonon spectrum", "method": {"name": "harmonic phonons by finite displacements in r²SCAN+rVV10", "program": "The DFT code for the forces and phonopy 4.13 for the interpolation, with our own scripts for the force constants and sums", "known_error": "In our tests of r²SCAN on insulators without moments, the highest optical frequency at Γ, without any longitudinal shift, was typically 1.3% from the measured one (91 crystals) and the entropy at 298 K 1.2% (62), with nine in ten within about 6 and 4%, but one soft polar mode was 30% too low."}, "notes": ["The force constants are from frozen waves at 6 distinct wavevectors, on a superlattice that is at least 7 Å across.", "The LO–TO splitting is from Born charges and ε∞ found by perturbation theory with r²SCAN.", "The sums over the modes are given whether or not the crystal survives to each temperature, and leave out anharmonicity and thermal expansion.", "An instability between the calculated wavevectors could be missed, as could a weak one to a uniform strain.", "The Debye temperature is that of a Debye spectrum with the same mean frequency, and can lie far from the usual one, which rests on the sound waves.", "The dispersion's lines are in the reciprocal axes of the conventional cell, and run from Γ up to the wave that doubles the primitive cell. A point with * is interpolated, which is least sure for the lowest branches, and can make a real mode imaginary. At ζ = 0 the longitudinal modes have their shift for that direction. On a superlattice under 10 Å across, a low mode with * can be off by half or more, as one was in our test of HfVGe.", "Wavevectors q are in the reciprocal axes of the conventional cell.", "The remaining notes are on the crystal's structure and ground state.", "The gap in r²SCAN+rVV10 is typically 20 to 30% too narrow, by our tests."], "caution": "Some of these results are doubtful; see the notes after them.", "values": {"has_imaginary_modes": false, "highest_frequency_cm-1": 313, "optical_frequencies_at_gamma_cm-1": [52, 55, 57, 67, 68, 71, 85, 89, 90, 98, 117, 120, 149, 151, 157, 179, 190, 193, 195, 197, 201, 201, 204, 206, 207, 233, 241, 248, 256, 258, 289, 294, 313], "frequencies_at_zone_boundary_cm-1": {"q = (0, 0, 1/2)": [14, 25, 32, 42, 55, 56, 71, 75, 77, 82, 83, 90, 93, 117, 120, 146, 148, 164, 187, 192, 192, 193, 197, 201, 202, 206, 207, 214, 240, 245, 249, 255, 262, 286, 298, 311], "q = (1, 0, 1/2)": [20, 28, 34, 59, 60, 61, 69, 69, 70, 85, 87, 88, 97, 110, 124, 144, 145, 156, 181, 191, 193, 197, 198, 199, 200, 202, 208, 209, 236, 244, 244, 257, 258, 289, 293, 313], "q = (1, 0, 0)": [21, 32, 35, 46, 57, 61, 69, 73, 78, 81, 82, 88, 93, 114, 120, 145, 147, 164, 185, 190, 192, 192, 197, 199, 200, 208, 209, 213, 242, 244, 248, 255, 256, 287, 298, 311], "q = (1/2, 1/2, 0)": [60, 65, 70, 71, 77, 82, 85, 90, 96, 105, 106, 110, 120, 128, 128, 159, 162, 170, 179, 192, 193, 203, 204, 207, 211, 214, 216, 226, 229, 232, 235, 248, 248, 283, 298, 299], "q = (1/2, 1/2, 1/2)": [65, 66, 69, 75, 79, 80, 86, 92, 98, 102, 106, 111, 121, 126, 127, 158, 160, 169, 181, 194, 194, 200, 206, 207, 212, 214, 216, 227, 229, 230, 234, 247, 249, 283, 298, 299]}, "dispersion_cm-1": {"(ζ, 0, 0)": {"ζ = 0": [0, 0, 0, 52, 55, 57, 67, 68, 71, 85, 89, 90, 98, 118, 121, 149, 152, 157, 185, 190, 193, 196, 197, 201, 201, 204, 206, 207, 238, 248, 251, 256, 259, 289, 295, 313], "ζ = 1/2*": [16, 22, 31, 42, 52, 62, 70, 73, 73, 84, 85, 89, 96, 116, 120, 147, 149, 161, 185, 190, 192, 194, 197, 200, 201, 208, 208, 209, 239, 246, 250, 256, 257, 288, 296, 312], "ζ = 1": [21, 32, 35, 46, 57, 61, 69, 73, 78, 81, 82, 88, 93, 114, 120, 145, 147, 164, 185, 190, 192, 192, 197, 199, 200, 208, 209, 213, 242, 244, 248, 255, 256, 287, 298, 311]}, "(0, ζ, 0)": {"ζ = 0": [0, 0, 0, 52, 55, 57, 67, 68, 71, 85, 89, 90, 98, 117, 120, 149, 151, 157, 179, 190, 193, 195, 197, 201, 202, 204, 207, 233, 241, 248, 248, 256, 258, 289, 294, 313], "ζ = 1/2*": [64, 66, 67, 71, 73, 81, 87, 90, 97, 103, 107, 110, 120, 128, 128, 159, 162, 171, 179, 193, 193, 203, 205, 207, 211, 214, 215, 226, 228, 232, 235, 247, 249, 283, 298, 299], "ζ = 1": [21, 32, 35, 46, 57, 61, 69, 73, 78, 81, 82, 88, 93, 114, 120, 145, 147, 164, 185, 190, 192, 192, 197, 199, 200, 208, 209, 213, 242, 244, 248, 255, 256, 287, 298, 311]}, "(0, 0, ζ)": {"ζ = 0": [0, 0, 0, 52, 55, 57, 67, 68, 71, 85, 89, 90, 98, 118, 120, 149, 152, 157, 185, 190, 193, 197, 201, 201, 202, 204, 206, 207, 240, 248, 248, 256, 262, 289, 295, 313], "ζ = 1/4*": [11, 15, 33, 39, 50, 60, 71, 72, 72, 84, 89, 90, 95, 118, 120, 148, 149, 161, 186, 191, 193, 196, 197, 201, 201, 206, 207, 211, 240, 246, 249, 256, 262, 288, 296, 312], "ζ = 1/2": [14, 25, 32, 42, 55, 56, 71, 75, 77, 82, 83, 90, 93, 117, 120, 146, 148, 164, 187, 192, 192, 193, 197, 201, 202, 206, 207, 214, 240, 245, 249, 255, 262, 286, 298, 311]}}, "density_of_states": {"bin_width_cm-1": 20, "percent_of_modes": [0, 3, 5, 12, 9, 8, 4, 7, 4, 8, 15, 9, 7, 0, 6, 2]}, "mean_frequency_cm-1": 162, "mean_frequency_by_element_cm-1": {"Ga": 173, "Se": 151}, "debye_temperature_of_the_mean_frequency_K": 311, "widest_gap_cm-1": 20, "branch_groups": [{"branches": 15, "range_cm-1": [0, 131], "kinetic_energy_percent": {"Se": 51, "Ga": 49}}, {"branches": 18, "range_cm-1": [144, 263], "kinetic_energy_percent": {"Se": 56, "Ga": 44}}, {"branches": 3, "range_cm-1": [283, 313], "kinetic_energy_percent": {"Ga": 88, "Se": 12}}], "zero_point_energy_meV_per_atom": 30.2, "vibrational_free_energy_meV_per_atom": {"50 K": 29, "100 K": 25, "200 K": 4, "298 K": -28, "600 K": -168, "1000 K": -413}, "vibrational_entropy_J_per_K_mol_atoms": {"50 K": 4.6, "100 K": 12.9, "200 K": 26.3, "298 K": 35.4, "600 K": 52.3, "1000 K": 64.9}, "isochoric_heat_capacity_J_per_K_mol_atoms": {"50 K": 8.0, "100 K": 16.0, "200 K": 21.9, "298 K": 23.5, "600 K": 24.6, "1000 K": 24.8}, "isochoric_specific_heat_at_298_K_J_per_g_K": 0.316, "mean_on_site_force_constant_N_per_m": {"Ga": 152, "Se": 127}, "rms_displacement_along_one_axis_at_298_K_Å": {"Ga": 0.113, "Se": 0.11}, "rms_displacement_along_one_axis_at_0_K_Å": {"Ga": 0.045, "Se": 0.044}, "rms_displacement_by_axis_at_298_K_Å": {"Ga": {"a": 0.121, "b": 0.106, "c": 0.116}, "Se": {"a": 0.119, "b": 0.1, "c": 0.112}}}, "measured": ["Measured on GaSe (hexagonal, P63/mmc): Debye temperature 190 K (at 0 K).", "Measured on GaSe (hexagonal, P63/mmc): Debye temperature 190 K (0 K).", "Measured on GaSe (phase not stated): heat capacity 48.6 J/(mol K) (single crystal, 298.15 K, calorimetry).", "Measured on GaSe (phase not stated): heat capacity 11.594 cal/(mol K) (298 K).", "Measured on GaSe (P-6m2): heat capacity 47.9 J/(mol K) (calorimetry 60-300 K).", "Measured on GaSe (ε, P-6m2): highest zone-centre phonon 307.8 cm⁻¹ (298 K, A1' mode, Raman).", "Measured on GaSe (ε, P-6m2): highest zone-centre phonon 307.8 cm⁻¹ (single crystal, 298 K, A1', highest Raman-active mode, Raman scattering).", "Measured on GaSe (phase not stated): standard entropy 70.29 J/(mol K) (298 K).", "Measured on GaSe (phase not stated): standard entropy 16.8 cal/(mol K) (298 K).", "Measured on GaSe (P-6m2): standard entropy 71.7 J/(mol K) (298 K, low-temperature calorimetry)."], "structure": {"cell": {"a": 16.601, "b": 3.757, "c": 9.818, "beta": 104.74}, "sites": [["Ga", "4i", 0.0665, 0, 0.0876], ["Ga", "4i", 0.2539, 0, 0.699], ["Ga", "4i", 0.3623, 0, 0.5754], ["Se", "4i", 0.0441, 0, 0.3296], ["Se", "4i", 0.3438, 0, 0.3202], ["Se", "4i", 0.3423, 0, 0.9418]], "relaxed_in": "r²SCAN+rVV10", "starting_structure": "a calculated one from the Alexandria database"}, "ground_state": {"method": "r²SCAN+rVV10", "program": "dft", "energy_above_hull_meV_per_atom": 17, "magnetic_order": "none"}, "notes_on_the_results": {"notes": ["The optical frequencies at Γ are without the shift of the longitudinal modes, which takes none above the highest.", "The zone's boundary is listed only where a wave doubles the cell. The softest mode there has 59% of its kinetic energy on Se and 41% on Ga.", "The displacements are rough, since they rest on long waves that slide layers, chains or molecules past one another.", "The remaining notes are on the crystal's structure and ground state.", "The crystal lies 17 meV per atom above another structure of this formula, a measured one (COD 2105478) in space group P-6m2."]}, "run_times": {"this_property": ["r²SCAN+rVV10 single point, 97 runs: from 10 s (12 atoms, 112 k-points) to 2.4 min (24 atoms, 56 k-points) on 16 vCPUs, summing to 52 min.", "r²SCAN DFPT permittivity and Born charges with their ground state (12 atoms, 60 k-points, further k-points of its own for the field's response): 51 s on 16 vCPUs (AMD EPYC).", "phonopy, phonon spectrum and thermal properties from given force constants (12 atoms): 5 s on 4 vCPUs (AMD EPYC).", "phonopy, phonon density of states from given force constants (12 atoms): 3 s on 4 vCPUs (AMD EPYC).", "phonopy, phonon dispersion from given force constants (12 atoms): 2 s on 4 vCPUs (AMD EPYC).", "Together these used 14 vCPU-hours."]}}